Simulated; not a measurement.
{"formula": "C6H5NO7PbS", "space_group": "P-1", "property": "spin–orbit splittings at the band edges", "method": {"name": "r²SCAN with spin–orbit coupling", "program": "dft", "known_error": "In our tests on 11 semiconductors with no atom heavier than tellurium, r²SCAN's split-off energies were typically 5% under the measured ones (in Carrier and Wei, arXiv:cond-mat/0403409), while its gaps are usually too narrow, and its spin splittings have had only one test against measurement (Sakano et al., arXiv:1205.3005)."}, "notes": ["The bands, and so the gap, were made self-consistent with spin–orbit coupling, with no atom moved.", "The crystal has an inversion, which with time reversal keeps every level twofold, so no band's spins are split.", "Coordinates of k are in the reciprocal axes of the conventional cell.", "The remaining notes are on the crystal's structure and ground state.", "The gap in r²SCAN+rVV10 is typically 20 to 30% too narrow, by our tests."], "structure": {"cell": {"a": 5.376, "b": 7.051, "c": 12.454, "alpha": 88.55, "beta": 85.86, "gamma": 74.4}, "sites": [["N", "2i", 0.0007, 0.2231, 0.4827], ["H", "2i", 0.0678, 0.8077, 0.7066], ["H", "2i", 0.1702, 0.0895, 0.2149], ["H", "2i", 0.3124, 0.0819, 0.6387], ["H", "2i", 0.3788, 0.4776, 0.438], ["H", "2i", 0.4214, 0.3421, 0.2554], ["Pb", "2i", 0.2027, 0.6914, 0.943], ["C", "2i", 0.0292, 0.7038, 0.41], ["C", "2i", 0.0879, 0.5568, 0.2006], ["C", "2i", 0.1194, 0.2784, 0.7662], ["C", "2i", 0.1527, 0.2069, 0.6626], ["C", "2i", 0.2406, 0.5451, 0.3801], ["C", "2i", 0.2662, 0.4713, 0.2779], ["O", "2i", 0.0184, 0.8586, 0.7798], ["O", "2i", 0.1128, 0.4876, 0.103], ["O", "2i", 0.1705, 0.1019, 0.9539], ["O", "2i", 0.1786, 0.7102, 0.5775], ["O", "2i", 0.2004, 0.0996, 0.4522], ["O", "2i", 0.4629, 0.3023, 0.8973], ["O", "2i", 0.5039, 0.9836, 0.8133], ["S", "2i", 0.3318, 0.1588, 0.8631]], "relaxed_in": "r²SCAN+rVV10", "starting_structure": "a measured one from the Crystallography Open Database"}, "values": {"r²SCAN_gap_without_the_coupling_eV": 2.19, "r²SCAN_gap_with_the_coupling_eV": 2.18, "valence_top_at": "zone-boundary point k = (0, 0.5, 0)", "conduction_bottom_at": "near k = (0.35, 0.29, −0.21)", "valence_spin_splitting_meV": 0, "valence_spin_splitting_coefficient_α_eV_Å": 0, "conduction_spin_splitting_meV": 0, "conduction_spin_splitting_coefficient_α_eV_Å": 0}, "ground_state": {"method": "r²SCAN+rVV10", "program": "dft", "energy_above_hull_meV_per_atom": 331, "magnetic_order": "none"}, "notes_on_the_results": {"notes": ["Without the coupling, neither edge is a threefold level that lies clear of the other bands, so no split-off energy is given.", "The remaining notes are on the crystal's structure and ground state.", "Its volume ends 5% smaller than in the measured structure from which it began. The calculation leaves out thermal and zero-point expansion."]}, "run_times": {"this_property": ["r²SCAN single point, 2 runs (42 atoms): 8 s (24 k-points) and 29 s (96 k-points) on 16 vCPUs (AMD EPYC).", "r²SCAN single point with band energies, 3 runs (42 atoms, 24 k-points): from 10 s (bands at 15 k-points) to 27 s (bands at 108 k-points) on 16 vCPUs (AMD EPYC), summing to 55 s.", "r²SCAN+SOC single point with band energies (42 atoms, 24 k-points, with a search for the band edges over many further k-points): 35 s on 16 vCPUs (AMD EPYC).", "Together these used 34 vCPU-minutes."]}}